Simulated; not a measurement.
{"molecule": "TaF4(OH)", "what": "The cross section and rate for the ionisation of tetrafluoro(hydroxo)tantalum by electrons, with its polarisability, in the gas", "formula": "HF4OTa", "ligands": {"OH": "hydroxo"}, "about": "Each species is calculated as one molecule in vacuum, in its lowest form found. Molecules are chosen to fill series, and some have never been made.", "series": ["The ions of MF4(OH), in the gas", "The ions of TaF4X, in the gas", "The ions of TaFₙ(OH), in the gas"], "method": {"structure": "The lowest form found of the neutral, a singlet, from starts that the learned potential OrbMol-v2 proposed. It was relaxed in ωB97X-D3(BJ), in PySCF.", "cross_section": "The binary-encounter-Bethe (BEB) model of Kim and Rudd (Phys. Rev. A 50, 3954), a formula with no fitted constant, on the binding and kinetic energies of Hartree–Fock orbitals from PySCF 2.15.1. Those are in def2-TZVP. The level with the largest share (94%) of the orbital that ωB97X-D3(BJ)'s ion lacks is moved to ωB97M-V's vertical ionisation energy, as is any that lies above that, and the others keep Hartree–Fock's energies, which are often too deep. The rates depend strongly on those levels, so they're rougher than the peak. It's the total over all the ions that a collision gives, but leaves out excitation followed by autoionisation. Orbitals of like energies are listed together. Atoms beyond Ne have that basis uncontracted, and SBKJC core potentials, after Huo and Kim (Chem. Phys. Lett. 319, 576). Ionisation from those cores is left out.", "on_G₀W₀'s_levels": "The same sum, on ωB97X-D3(BJ)'s orbitals in that basis, with their binding energies from PySCF's G₀W₀ (density-fitted, by analytic continuation), and with no level moved. Each estimates a band of the photoelectron spectrum, without spin–orbit coupling, though beyond about 20 eV a real band often breaks up into satellites. Levels that DFT puts deeper than 40 eV only keep DFT's energies, and are marked so. A level's make-up is Löwdin's, in the free atoms' orbitals.", "dipole_and_polarisability": "ωB97M-V without its VV10 term, in PySCF, with all electrons in x2c-TZVPPall and diffuse functions. The polarisability is the electronic part alone, from the dipole in small static fields."}, "checks_against_measurements": ["On 1 measured peak cross section of a transition metal's compound, BEB on Hartree–Fock's levels is off by 0.30 Å² (2.0%), but that is too few to judge. BEB on G₀W₀'s levels is off by 9.7%.", "The rates, and the cross sections away from the peak, aren't checked.", "On 23 measured first photoelectron bands of transition metals' compounds (mostly closed shells), G₀W₀ is off by a mean of 0.25 eV (2.6%) and at most 0.7 eV, which passes the limit of 5% that was set beforehand. Their deeper levels aren't checked.", "On 16 measured polarisabilities (of hydrides, halides, three metallocenes and OsO4), ωB97M-V is off by a mean of 0.31 Å³ (3.6%), which passes the limit of 6% that was set beforehand, as do its trends. It had no case like this one, so this counts as unchecked."], "doubts": ["Some of these results are doubtful; see the notes after them."], "vertical_ionisation_energy_eV": {"ωB97M-V": 13.72, "PBE0-D3(BJ)": 13.46, "r²SCAN-D4": 13.05, "B2GP-PLYP-D3(BJ)": 13.76, "CCSD(T)": 13.82}, "Hartree–Fock_orbitals_[binding_eV,kinetic_eV,electrons]": [[15.8, 60.7, 2, "moved to the ionisation energy"], [16.0, 68.0, 2], [17.4, 88.5, 4], [17.8, 82.2, 6], [18.5, 80.9, 4], [19.2, 73.5, 2], [19.8, 76.5, 6], [20.3, 76.0, 2], [20.9, 57.1, 2], [37.4, 75.1, 2], [41.8, 107.9, 2], [43.1, 105.1, 6], [54.5, 47.6, 6], [93.2, 36.2, 2], [561.2, 794.4, 2], [715.9, 1013.4, 8]], "BEB_cross_section_Å²": {"15 eV": 0.0531, "20 eV": 0.669, "30 eV": 3.27, "50 eV": 6.21, "70 eV": 7.59, "100 eV": 8.33, "200 eV": 7.85, "500 eV": 5.27, "1000 eV": 3.38}, "its_peak": {"eV": 120, "Å²": 8.43}, "BEB_rate_coefficient_for_Maxwellian_electrons_m³_per_s": {"kT = 2 eV": {"value": 1.4e-17, "with_the_methods'_highest_and_lowest_ionisation_energies": [1.3e-17, 1.7e-17]}, "kT = 3 eV": {"value": 2.6e-16, "with_the_methods'_highest_and_lowest_ionisation_energies": [2.5e-16, 2.9e-16]}, "kT = 5 eV": {"value": 3.4e-15, "with_the_methods'_highest_and_lowest_ionisation_energies": [3.3e-15, 3.6e-15]}, "kT = 10 eV": {"value": 3.1e-14, "with_the_methods'_highest_and_lowest_ionisation_energies": [3e-14, 3.1e-14]}}, "on_G₀W₀'s_levels": {"G₀W₀_levels_[binding_eV,kinetic_eV,electrons,make-up]": [[13.9, 69.0, 4, "73% O 2p, 22% F 2p"], [14.8, 90.7, 2, "99% F 2p"], [15.2, 86.5, 6, "97% F 2p"], [15.6, 81.6, 2, "85% F 2p"], [15.9, 84.3, 2, "97% F 2p"], [16.2, 79.6, 2, "88% F 2p"], [16.8, 70.0, 2, "71% F 2p"], [17.2, 75.2, 6, "79% F 2p"], [17.7, 78.7, 2, "80% F 2p"], [19.0, 55.5, 2, "64% O 2p"], [32.3, 75.8, 2, "73% O 2s"], [36.0, 110.2, 2, "96% F 2s"], [37.0, 106.5, 6, "87% F 2s"], [48.9, 46.7, 6, "94% Ta 5p", "DFT's"], [83.1, 36.6, 2, "98% Ta 5s", "DFT's"], [524.6, 793.8, 2, "100% O 1s", "DFT's"], [674.1, 1012.9, 8, "100% F 1s", "DFT's"]], "BEB_cross_section_Å²": {"15 eV": 0.0811, "20 eV": 1.59, "30 eV": 4.74, "50 eV": 8.08, "70 eV": 9.56, "100 eV": 10.3, "200 eV": 9.4, "500 eV": 6.2, "1000 eV": 3.94}, "its_peak": {"eV": 112, "Å²": 10.3}, "BEB_rate_coefficient_for_Maxwellian_electrons_m³_per_s": {"kT = 2 eV": 3.1e-17, "kT = 3 eV": 5.1e-16, "kT = 5 eV": 5.8e-15, "kT = 10 eV": 4.5e-14}, "agreement": "Its first level, at 13.94 eV, is 2% above ωB97M-V's vertical ionisation energy. Its peak is 22% above that on Hartree–Fock's levels, and its rate at kT = 3 eV is 100% above theirs."}, "in_ωB97M-V": {"dipole_moment_D": 2.21, "mean_polarisability_Å³": 6.56}, "atoms_in_ωB97X-D3(BJ)_Å": "Ta 0.000 0.000 0.000; F 1.766 -0.329 -0.489; F -0.580 -1.333 -1.192; F -0.867 -0.872 1.397; F 0.625 1.287 1.239; O -0.945 1.320 -0.936; H -0.993 2.257 -0.725", "notes_on_the_results": {"doubts": ["In r²SCAN-D4, TaF4(OH)⁺ at the neutral's structure slid away from the electronic state that it started in."]}, "run_times": ["ωB97X-D3(BJ) relaxations of a neutral species, with its vibrations, and its single points in four functionals and with spin–orbit coupling, and its ions at that structure, its Hartree–Fock orbitals and its dipole in small fields, in PySCF (7 atoms): 684 s on 8 vCPUs (AMD EPYC).", "ωB97X-D3(BJ) single points of a neutral and its cation, with the neutral's Hartree–Fock orbitals and G0W0 levels, in PySCF (7 atoms): 35 s on 4 vCPUs (AMD EPYC)."]}